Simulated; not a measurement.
{"material": "amorphous Sb₃₁Ge₁₁S₃₃Se₂₅", "nominal_atomic_percent": {"Ge": 11.0, "S": 33.0, "Sb": 31.0, "Se": 25.0}, "how_its_cells_were_made": "A learned potential (a NEP) cooled 6 melts of about 100 atoms (starting temperature 1200 K) at 0.7 K/ps, under 0.3 GPa, and another, PET-MAD, annealed them. VASP, in r²SCAN+rVV10 without spin, then relaxed each glass's atoms and volume at 0 K. The melts were cooled under a load, which was chosen to bring six trial glasses near their measured densities. So fast a quench leaves more disorder than a real glass has, and the composition may really crystallise or unmix.", "cell": "Number 4 of 6. One cell's values scatter about the glass's.", "atoms_in_the_cell": {"Ge": 11, "S": 34, "Sb": 32, "Se": 26}, "structure": {"method": "A learned potential's quench, last relaxed in r²SCAN+rVV10 by our DFT code.", "cubic_cell_side_angstrom": 14.532, "positions_angstrom": {"Ge": [[5.38, 1.8, 1.11], [1.37, 13.28, 11.95], [2.15, 2.8, 1.42], [6.68, 7.52, 6.69], [11.29, 11.46, 5.24], [11.26, 12.05, 1.78], [9.51, 7.27, 13.49], [5.58, 11.58, 2.13], [3.77, 14.18, 6.74], [3.49, 11.53, 13.36], [5.85, 11.98, 5.08]], "S": [[11.26, 2.74, 12.56], [7.01, 11.93, 0.59], [14.46, 13.54, 10.31], [7.22, 5.65, 1.34], [4.31, 14.45, 0.48], [6.89, 9.21, 8.16], [1.98, 7.72, 9.49], [7.67, 12.48, 6.2], [13.09, 13.23, 2.23], [10.95, 13.62, 5.62], [10.28, 10.8, 3.37], [1.51, 0.8, 12.9], [11.68, 10.63, 0.14], [6.63, 9.81, 11.77], [1.32, 6.91, 4.95], [1.15, 11.88, 13.63], [6.02, 10.13, 3.84], [3.79, 7.45, 2.57], [13.44, 11.06, 5.3], [8.66, 1.59, 5.59], [9.91, 13.72, 1.14], [0.6, 3.62, 2.81], [10.38, 8.72, 12.05], [5.18, 0.98, 5.73], [10.85, 5.93, 0.05], [5.31, 13.39, 3.46], [10.56, 4.6, 6.2], [6.0, 2.86, 13.78], [12.06, 7.46, 5.07], [0.53, 9.19, 2.12], [4.49, 7.76, 6.29], [3.5, 10.92, 1.48], [5.72, 3.52, 10.5], [12.9, 8.52, 9.13]], "Sb": [[12.02, 0.42, 0.78], [13.79, 5.31, 1.58], [11.13, 2.42, 7.69], [7.88, 3.17, 3.86], [5.83, 6.08, 13.77], [10.25, 7.15, 6.66], [4.39, 9.28, 10.5], [4.56, 1.94, 12.0], [8.76, 13.88, 4.49], [13.76, 12.21, 7.48], [3.61, 6.11, 4.63], [1.16, 7.34, 0.62], [13.19, 1.03, 11.37], [2.64, 9.52, 3.35], [4.11, 4.32, 8.64], [14.27, 3.83, 13.71], [11.69, 10.67, 9.03], [5.92, 2.12, 7.88], [9.53, 10.63, 13.47], [0.4, 9.53, 10.11], [12.71, 5.02, 5.0], [6.07, 13.15, 9.93], [10.94, 4.5, 10.96], [2.11, 6.08, 11.39], [0.6, 1.78, 7.55], [5.84, 9.03, 14.0], [0.35, 5.69, 6.91], [1.88, 0.17, 0.73], [7.57, 7.54, 9.91], [9.28, 0.89, 10.88], [9.04, 4.18, 0.45], [13.81, 6.03, 11.92]], "Se": [[8.46, 8.79, 0.48], [6.4, 0.01, 12.05], [2.38, 4.18, 14.04], [12.77, 3.85, 9.14], [1.97, 3.68, 6.38], [8.28, 7.57, 4.95], [13.76, 8.04, 13.51], [1.56, 14.43, 6.0], [7.56, 1.42, 1.95], [8.2, 14.23, 8.83], [10.15, 3.79, 2.8], [13.15, 1.91, 5.94], [12.36, 13.77, 13.04], [3.2, 9.04, 12.8], [3.25, 12.37, 10.86], [10.18, 10.21, 6.98], [4.14, 11.84, 6.72], [11.5, 0.17, 9.54], [7.36, 5.63, 7.97], [8.02, 5.72, 12.38], [1.99, 3.79, 10.14], [1.21, 10.66, 7.94], [4.2, 0.48, 9.03], [4.16, 3.04, 2.67], [5.16, 6.81, 10.68], [9.02, 3.22, 9.67]]}}, "density": {"method": "The volume that VASP's r²SCAN+rVV10 gave after the learned potential's quench.", "known_error": "It was about 4% under the measured density in 32 chalcogenide glasses and films.", "g_per_cm3": 4.24}, "thermal_conductivity": {"method": "Calculated by the harmonic theory of Allen and Feldman, in r²SCAN+rVV10 without spin, by our plane-wave PAW DFT code. That relaxed the cell's atoms again at its volume, to 0.003 eV/Å, and found its force constants by perturbation theory, at 300 eV and Γ. They were interpolated to 4×4×4 wavevectors, with the long-ranged forces of the Born charges. A mode's diffusivity sums its couplings to the others by the heat flux, and we gave that sum's delta function a Gaussian's standard deviation of 0.43 meV, which is four spacings of the lower half of the modes. The modes have Bose–Einstein statistics, and the structure is frozen at every temperature. Anharmonicity, the long free paths of sound waves, any electrons' heat and a film's interfaces are left out.", "known_error": "It usually reads low, and it failed its check on changes. For about 35 chalcogenide glasses and films at room temperature, it gave a median of about 0.75 of the measured value, and 0.6 to 1.15 for eight in ten. Most bulk selenides read about 0.7, as did Ge₂Sb₂Te₅, the best-measured film, while one laboratory's films and two Te-rich glasses mostly read high. It followed the changes among bulk Ge–Ga–Se glasses, but among like tellurides it did worse than assuming none. Other temperatures are unchecked, and many such glasses soften or crystallise below 600 K.", "at_300_k_w_per_m_k": 0.142, "along_x_y_and_z_at_300_k_w_per_m_k": [0.157, 0.133, 0.136], "by_temperature_w_per_m_k": {"100 K": 0.125, "150 K": 0.134, "200 K": 0.138, "250 K": 0.141, "300 K": 0.142, "400 K": 0.143, "500 K": 0.144, "600 K": 0.144}}, "dielectric_response": {"method": "Perturbation theory in r²SCAN+rVV10 by our DFT code, on one shifted k-point, with the ions' part from the harmonic modes at Γ. One soft mode can dominate that part in a cell.", "known_error": "These weren't checked against measurements, and defect levels in a quenched cell's gap can inflate them. In 99 chalcogenide cells the electronic constant was a median 6% above that of a method in VASP, and the static one 9%.", "electronic_dielectric_constant": 7.85, "static_dielectric_constant": 14.7, "mean_born_charges_e": {"Ge": 2.71, "S": -1.85, "Sb": 2.35, "Se": -1.62}}, "run_times": ["r²SCAN+rVV10 relaxation, perturbation theory with a field and Allen–Feldman sums in our DFT code (103 atoms): 855 s on 16 vCPUs (AMD EPYC)."]}